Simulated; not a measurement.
{"formula": "MgFe6P4", "space_group": "P-6m2", "property": "Bader charges", "method": {"name": "r²SCAN, with Bader's analysis of the density", "program": "our DFT code", "known_error": "In our tests on over 100 crystals, our DFT code's and VASP's mean charges of an element differed by 0.01 e in the median, and by about 0.3 e at most, in perchlorates, where our DFT code's match a calculation with all the electrons."}, "notes": ["Sites are numbered by element in the order of the structure's list, and are given only where an element's atoms differ by 0.05 e or more.", "A range is over the atoms of one site, which the magnetic order or its distortion makes unlike.", "A Bader charge is not an oxidation state: in a salt it's usually smaller, and in an alloy it also counts how the atoms share the space.", "Our own script averages the atoms' charges, and gives any maximum of the density on a bond between two like atoms of a non-metal or metalloid to those atoms.", "Electrons between the atoms, as in an electride, count as an atom's unless the density has a maximum there.", "The remaining notes are on the crystal's structure and ground state.", "r²SCAN puts the magnetic metals Cr, Fe and Co too low in energy beside many of their compounds, so one that has been made can seem unstable, most of all where that element is among its competing phases.", "r²SCAN can give a metal moments that are too large, or that the real one lacks, and can choose the wrong order."], "caution": "The crystal's structure or ground state is in some doubt; see the notes after the results.", "structure": {"cell": {"a": 6.785, "c": 3.313}, "sites": [["Mg", "1a", 0, 0, 0], ["Fe", "3j", 0.5368, 0.4632, 0], ["Fe", "3k", 0.1987, 0.8013, 0.5], ["P", "1c", "1/3", "2/3", 0], ["P", "3k", 0.8213, 0.1787, 0.5]], "relaxed_in": "r²SCAN", "starting_structure": "a calculated one, made by putting other elements into a structure from the Materials Project or the Crystallography Open Database and relaxing it with the learned potential PET-OMat"}, "values": {"mean_charges_e": {"Mg": 1.67, "Fe": 0.38, "P": -0.99}, "charges_of_unlike_sites_e": {"Fe1": {"from": 0.47, "to": 0.56}, "Fe2": {"from": 0.2, "to": 0.3}, "P1": -0.96, "P2": -1.0}, "mean_basin_volumes_Å3": {"Mg": 5.2, "Fe": 10.5, "P": 16.0}}, "ground_state": {"method": "r²SCAN", "program": "our DFT code", "energy_above_hull_meV_per_atom": 41, "magnetic_order": "ferrimagnetic", "kind_of_order_is_decided_in_this_method": false}, "notes_on_the_results": {"notes": ["The remaining notes are on the crystal's structure and ground state.", "The magnetic order is undecided, since the lowest states are too close to rank with confidence.", "A non-collinear magnetic order, of which none was calculated, is likely to be lower.", "In its magnetic order, a distortion strains the crystal by up to 1.1% and shifts atoms by up to 0.09 Å, which is averaged out in the structure that is given."]}, "run_times": {"this_property": ["Our DFT code, r²SCAN single point with Bader charges (11 atoms, 660 k-points, spin-polarised): 73 s on 16 vCPUs (AMD EPYC)."]}}